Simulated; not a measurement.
{"formula": "ZrBr3", "space_group": "P6_3/mcm", "property": "shifts of the vibrations at Γ with pressure", "method": {"name": "harmonic modes at Γ, from force constants by displacements in r²SCAN+rVV10, in cells with 1% less and more volume, with the shape and atoms relaxed, in the same magnetic order", "program": "The DFT code, with our own scripts for the modes and their slopes", "known_error": "We haven't tested a magnet's slopes against measurement, but in 14 insulators without moments, half of 62 measured slopes, all under 10 cm⁻¹ per GPa, were met within 0.4."}, "notes": ["A Grüneisen parameter is −d ln ν/d ln V, and a slope is that times the frequency over the bulk modulus, both at zero pressure and 0 K.", "A line whose frequency is imaginary or zero is given no shift.", "Under 50 cm⁻¹ neither a Grüneisen parameter nor a slope counts as a value, since a small error in the forces can change them much.", "In our tests, two codes' Grüneisen parameters differed by up to 0.15 for lines above 170 cm⁻¹, and mostly by up to 0.4 for those from 90 to 150, and none under 90 was compared. For a line near 90 cm⁻¹ that pressure softens fast, they were −5.9 and −4.4.", "Polar modes are taken at their transverse frequencies.", "The magnetic order lowers the symmetry, and so splits some lines. Their means are given.", "A negative frequency is an imaginary one.", "The remaining notes are on the crystal's structure and ground state.", "r²SCAN+rVV10 can choose the wrong magnetic order, or give one to a crystal that really has none."], "caution": "Some of these results are doubtful; see the notes after them.", "values": {"highest_mode_slope_cm-1_per_GPa": null, "highest_mode_gruneisen_parameter": null, "least_gruneisen_parameter_of_modes_from_50_cm-1": null, "modes": [{"frequency_cm-1": -125, "symmetry": "B1u", "allowed_in": "neither Raman nor infrared", "gruneisen_parameter": null, "slope_cm-1_per_GPa": null, "kinetic_energy_and_motion": "Zr 87%"}, {"frequency_cm-1": 49, "symmetry": "A2g", "allowed_in": "neither Raman nor infrared", "gruneisen_parameter": null, "slope_cm-1_per_GPa": null, "kinetic_energy_and_motion": "Br 100%"}, {"frequency_cm-1": 69, "symmetry": "B2u", "allowed_in": "neither Raman nor infrared", "gruneisen_parameter": null, "slope_cm-1_per_GPa": null, "kinetic_energy_and_motion": "Br 100%"}, {"frequency_cm-1": 71, "symmetry": "E1u", "allowed_in": "infrared", "gruneisen_parameter": null, "slope_cm-1_per_GPa": null, "kinetic_energy_and_motion": "Br 84%, Zr 16%"}, {"frequency_cm-1": 77, "symmetry": "E2g", "allowed_in": "Raman", "gruneisen_parameter": null, "slope_cm-1_per_GPa": null, "kinetic_energy_and_motion": "Br 100%"}, {"frequency_cm-1": 84, "symmetry": "E2u", "allowed_in": "neither Raman nor infrared", "gruneisen_parameter": null, "slope_cm-1_per_GPa": null, "kinetic_energy_and_motion": "Br 71%, Zr 29%"}, {"frequency_cm-1": 119, "symmetry": "E1g", "allowed_in": "Raman", "gruneisen_parameter": null, "slope_cm-1_per_GPa": null, "kinetic_energy_and_motion": "Br 100%"}, {"frequency_cm-1": 154, "symmetry": "B2g", "allowed_in": "neither Raman nor infrared", "gruneisen_parameter": null, "slope_cm-1_per_GPa": null, "kinetic_energy_and_motion": "Br 100%"}, {"frequency_cm-1": 164, "symmetry": "A2u", "allowed_in": "infrared", "gruneisen_parameter": null, "slope_cm-1_per_GPa": null, "kinetic_energy_and_motion": "Zr 72%, Br 28%; stretches Zr–Br"}, {"frequency_cm-1": 173, "symmetry": "E2u", "allowed_in": "neither Raman nor infrared", "gruneisen_parameter": null, "slope_cm-1_per_GPa": null, "kinetic_energy_and_motion": "Zr 71%, Br 29%; stretches Zr–Br"}, {"frequency_cm-1": 175, "symmetry": "E2g", "allowed_in": "Raman", "gruneisen_parameter": null, "slope_cm-1_per_GPa": null, "kinetic_energy_and_motion": "Br 100%; stretches Zr–Br"}, {"frequency_cm-1": 194, "symmetry": "B1u", "allowed_in": "neither Raman nor infrared", "gruneisen_parameter": null, "slope_cm-1_per_GPa": null, "kinetic_energy_and_motion": "Br 87%; stretches Zr–Br"}, {"frequency_cm-1": 196, "symmetry": "A1g", "allowed_in": "Raman", "gruneisen_parameter": null, "slope_cm-1_per_GPa": null, "kinetic_energy_and_motion": "Br 100%; stretches Zr–Br"}, {"frequency_cm-1": 240, "symmetry": "E1u", "allowed_in": "infrared", "gruneisen_parameter": null, "slope_cm-1_per_GPa": null, "kinetic_energy_and_motion": "Zr 56%, Br 44%; stretches Zr–Br"}], "bulk_modulus_GPa": 14, "percent_change_of_axes_for_1_percent_of_volume": {"a": 0.46, "c": 0.09}}, "structure": {"cell": {"a": 6.748, "c": 6.211}, "sites": [["Zr", "2b", 0, 0, 0], ["Br", "6g", 0.3267, 0, 0.25]], "relaxed_in": "r²SCAN+rVV10", "starting_structure": "a calculated one from the Materials Project"}, "ground_state": {"method": "r²SCAN+rVV10", "program": "dft", "energy_above_hull_meV_per_atom": 0, "magnetic_order": "antiferromagnetic"}, "notes_on_the_results": {"notes": ["An imaginary frequency means that in r²SCAN+rVV10 the crystal would distort along that vibration. Moving the atoms along the vibration at 125i cm⁻¹ would lower the space group to P-62m.", "No shift counts as a value, since the structure is unstable as calculated.", "Its harmonic spectrum, by frozen waves, has a mode of 130i cm⁻¹ at M, so the crystal may distort at 0 K, and all of this is for the undistorted structure.", "The remaining notes are on the crystal's structure and ground state.", "In r²SCAN+rVV10, a gap as narrow as this crystal's is often half the real one, or less."]}, "run_times": {"this_property": ["r²SCAN+rVV10 relaxation in a fixed cell, 6 runs (16 atoms, 72 k-points, spin-polarised): from 13 s (2 steps) to 21 s (3 steps) on 16 vCPUs (AMD EPYC), summing to 1.7 min.", "r²SCAN+rVV10 finite-difference Γ-point phonons with their ground state, 3 runs (16 atoms, 72 k-points, spin-polarised): 7.0 to 18 min each on 16 vCPUs, summing to 33 min.", "Together these used 9.2 vCPU-hours."]}}